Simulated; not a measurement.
{"formula": "Hf6C2N3", "space_group": "P-31m", "property": "relaxed structure and formation energy", "method": {"name": "r²SCAN", "program": "dft", "known_error": "On compounds other than oxides and halides in our tests, it missed measured formation enthalpies by 0.06 eV per atom and volumes by 1.6% on average. Its competing phases and elements may have used any of our builds. Put on one zero, their energies agreed within 0.13 meV per atom in nine of ten, but about one magnetic run in fifty ended in another state."}, "notes": ["A learned potential took the relaxation's first steps, and DFT finished it. No distortion of lower symmetry was looked for, except any that an order of spins or orbitals brings, so the crystal may be unstable against one.", "The values with spin–orbit coupling rest on a further run, with no atom moved. All the others leave it out.", "The hull is built from a list of measured and predicted phases of these elements, in the same method. Most of those were relaxed by a learned potential and then loosely by DFT, which in a few left the potential's cell as it was.", "In our tests the cohesive energies of 22 transition metals missed by 0.4 eV per atom on average, and a compound carries its elements' errors in proportion.", "The states at the Fermi level are averaged over about 0.1 eV.", "A label such as N1 counts that element's sites, in the structure's order.", "The formation energy is relative to hcp Hf, graphite and N₂ molecules.", "Our list of phases has no other structure of this formula, so none was compared."], "values": {"formation_energy_eV_per_atom": -1.397, "energy_above_hull_meV_per_atom": 114, "cohesive_energy_eV_per_atom": 7.56, "band_gap_eV": 0.0, "states_at_fermi_level_per_eV_per_atom": 0.25, "unenhanced_sommerfeld_coefficient_mJ_per_K2_per_mol_of_atoms": 0.59, "density_g_per_cm3": 13.21, "volume_Å3_per_atom": 12.99, "magnetic_order": "none", "formation_energy_with_spin_orbit_eV_per_atom": -1.397, "band_gap_with_spin_orbit_eV": 0.0, "states_at_fermi_level_with_spin_orbit_per_eV_per_atom": 0.24, "dimensions_of_bonding": 3, "is_polar": false, "nearest_neighbours_Å": {"Hf–C": 2.25, "Hf–N": 2.29}, "neighbours": {"Hf": "2 C at 2.25 Å, 3 N (2 at 2.29 and 1 at 2.30 Å) and 12 Hf at 3.16 to 3.34 Å", "C": "6 Hf at 2.25 Å", "N1": "6 Hf at 2.30 Å", "N2": "6 Hf at 2.29 Å"}, "lowest_mixture_of_other_formulas": [{"formula": "Hf2CN", "space_group": "I4_1/amd", "share_of_atoms": 0.727, "formation_energy_eV_per_atom": -1.568, "structure_is_from": "our own calculations"}, {"formula": "Hf3N2", "space_group": "R-3m", "share_of_atoms": 0.151, "formation_energy_eV_per_atom": -1.608, "structure_is_from": "the Materials Project"}, {"formula": "Hf3N", "space_group": "P6_322", "share_of_atoms": 0.121, "formation_energy_eV_per_atom": -1.051, "structure_is_from": "Alexandria"}], "energy_above_that_mixture_meV_per_atom": 114}, "structure": {"cell": {"a": 5.524, "c": 5.407}, "sites": [["Hf", "6k", 0.3397, 0, 0.2448], ["C", "2c", "1/3", "2/3", 0], ["N", "1a", 0, 0, 0], ["N", "2d", "1/3", "2/3", 0.5]], "relaxed_in": "r²SCAN", "before_relaxation": {"source": "a calculated one from the Alexandria database", "space_group": "P-31m", "cell": {"a": 5.539, "c": 5.42}, "sites": [["Hf", "6k", 0.3397, 0, 0.2447], ["C", "2c", "1/3", "2/3", 0], ["N", "1a", 0, 0, 0], ["N", "2d", "1/3", "2/3", 0.5]]}}, "notes_on_the_results": {"notes": ["Through its 2 C and 3 N, Hf shares edges with 8 Hf, and corners with 9 Hf (Hf–N/C–Hf 90 to 180°).", "No lower state came from starting with parallel spins."]}, "run_times": {"relaxation_and_ground_state": ["The learned potential PET-MAD, first guess at the structure, which DFT may not use (11 atoms): 13 s on 4 vCPUs (Intel Xeon).", "r²SCAN single point, 5 runs (11 atoms): from 5 s (7×7×7 k-mesh, light settings) to 29 s (7×7×7 k-mesh, spin-polarised, light settings) on 4 vCPUs, summing to 76 s.", "r²SCAN relaxation (11 atoms, 7×7×7 k-mesh, 6 steps): 26 s on 4 vCPUs (Intel Xeon 6975P-C).", "r²SCAN single point with band energies (11 atoms, 392 k-points, bands at 176 k-points): 58 s on 4 vCPUs (AMD EPYC 7R43).", "r²SCAN single point with density of states (11 atoms, 150 k-points, 1,200-point k-mesh for the density of states): 18 s on 4 vCPUs (Intel Xeon 6975P-C).", "r²SCAN+SOC single point with density of states (11 atoms, 150 k-points, 1,200-point k-mesh for the density of states): 67 s on 4 vCPUs (Intel Xeon 6975P-C).", "Together these used 17 vCPU-minutes."]}}